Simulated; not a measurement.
{"formula": "BaCaCuF7", "space_group": "P2_1/c", "property": "altermagnetism and spin splitting", "method": {"name": "r²SCAN", "program": "dft", "known_error": "Its classing of a given order agreed with a second analysis for all 137 antiferromagnets in our tests, so it is as sure as the calculated order and structure."}, "notes": ["The remaining notes are on the crystal's structure and ground state.", "r²SCAN can choose the wrong magnetic order, or give one to a crystal that really has none."], "caution": "The crystal's structure or ground state is in some doubt; see the notes after the results.", "structure": {"cell": {"a": 5.484, "b": 10.86, "c": 9.375, "beta": 92.14}, "sites": [["Ba", "4e", 0.232, 0.1529, 0.4805], ["Ca", "4e", 0.2251, 0.5768, 0.3619], ["Cu", "4e", 0.3085, 0.655, 0.6972], ["F", "4e", 0.0305, 0.732, 0.7736], ["F", "4e", 0.1123, 0.5266, 0.1438], ["F", "4e", 0.1426, -0.0213, 0.1086], ["F", "4e", 0.2291, 0.7406, 0.5273], ["F", "4e", 0.4136, 0.1048, 0.9058], ["F", "4e", 0.3998, 0.5563, 0.8532], ["F", "4e", 0.5036, 0.7126, 0.2717]], "relaxed_in": "r²SCAN", "starting_structure": "a calculated one from the Materials Project"}, "values": {"is_altermagnet": false, "largest_spin_moment_within_a_sphere_μB": 1.21, "best_other_order_less_best_altermagnet_meV_per_magnetic_atom": -2.3}, "ground_state": {"method": "r²SCAN", "program": "dft", "energy_above_hull_meV_per_atom": 16, "magnetic_order": "antiferromagnetic"}, "notes_on_the_results": {"notes": ["In the calculated order, spins are parallel out to 5.12 Å, and opposed in 1/3 of the Cu–Cu pairs at 5.48 Å and in all at 5.89 Å. The real crystal's pattern can be another.", "It isn't an altermagnet, since an inversion takes one spin's atoms to the other's, which makes the two spins' bands the same at every k-point. Of the orders that were searched, the best altermagnet lies 2.3 meV per Cu higher. That compares the best order of each sort on the structure and k-points of the search's rougher runs, and so leaves out what each gains by relaxing.", "The remaining notes are on the crystal's structure and ground state.", "The crystal's relaxation moved far from the starting structure.", "Without a U, the gap in r²SCAN of a compound with moments on an open d shell can be several times too narrow."]}}